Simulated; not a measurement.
{"formula": "NbRhIr2", "space_group": "P4/mmm", "property": "surface energy and work function", "of": {"face": "(1 0 0)", "termination": "half a plane of RhIr, with NbIr at 1.95 Å beneath it as cut"}, "method": {"name": "r²SCAN on a slab", "program": "dft", "known_error": "In our r²SCAN tests, work functions were 0.2 eV too low on average and up to 0.7 (37 faces of 16 crystals), and five elements' mean surface energies within 21% of measurement; compounds' are untested."}, "notes": ["The surface stress is rough: in our test on one face of a metal, it went from 0.8 to 1.9 N/m with the mesh and the thickness.", "The cut leaves half of one plane on each side, and a face that ends in a whole plane can have very different values.", "The cut breaks 26.5 Rh–Ir (2.75 Å), 13.3 Ir–Ir (2.75 Å), 13.3 Nb–Ir (2.75 Å) and 13.3 Nb–Rh (2.75 Å) bonds per nm², for the two new faces together.", "The slab is bare and stoichiometric. A learned potential (PET-OMat) chose its cut and starting positions, from which r²SCAN relaxed it. A reconstruction may have been missed, and no other thickness was tried.", "The values leave out spin–orbit coupling."], "values": {"surface_energy_J_per_m2": 3.25, "work_function_eV": 4.37, "tensile_surface_stress_averaged_over_directions_N_per_m": 2.2, "outer_atoms_move_out_from_slab_middle_A": {"Rh": -0.24, "Ir": -0.29}}, "structure": {"cell": {"a": 3.896, "c": 3.873}, "sites": [["Nb", "1a", 0, 0, 0], ["Rh", "1c", 0.5, 0.5, 0], ["Ir", "2e", 0, 0.5, 0.5]], "relaxed_in": "r²SCAN", "starting_structure": "a calculated one from the Alexandria database", "slab": {"atoms": 32, "thickness_A": 15.6, "surface_cell": {"a": 5.49, "b": 5.49, "gamma": 89.7}}}, "ground_state": {"method": "r²SCAN", "program": "dft", "energy_above_hull_meV_per_atom": 3, "magnetic_order": "none"}, "notes_on_the_results": {"notes": ["Another cut of this face gives 3.2 J/m², as the mean of its two sides."]}, "run_times": {"this_property": ["The learned potential PET-OMat, first guess at the structure, which DFT may not use (4 atoms): 10 s on 4 vCPUs (AMD EPYC).", "The learned potential PET-OMat, screening and relaxations of candidate slabs, 3 runs (at most 112 atoms): from 31 s (1 face) to 56 s (13 faces) on 16 vCPUs, summing to 2.0 min.", "r²SCAN relaxation in a fixed cell, 4 runs (cell with vacuum): from 13 s (16 atoms, 100 k-points, 4 steps) to 45 s (32 atoms, 49 k-points, 6 steps) on 16 vCPUs (AMD EPYC), summing to 1.7 min.", "r²SCAN single point, 4 runs: from 12 s (8 atoms, 1,700 k-points) to 52 s (32 atoms, 100 k-points, cell with vacuum) on 16 vCPUs, summing to 2.4 min.", "r²SCAN single point, 4 runs: from 25 s (4 atoms, 3,332 k-points) to 69 s (16 atoms, 196 k-points, cell with vacuum) on 4 vCPUs (Intel Xeon), summing to 3.1 min.", "Together these used 1.9 vCPU-hours.", "These runs were for 4 cuts of its faces together."]}}